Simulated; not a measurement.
{"formula": "KTbS2", "space_group": "R-3m", "property": "band gap under pressure", "method": {"name": "r²SCAN+rVV10, from cells of slightly less and more volume with the shape and atoms relaxed, at 0 K", "program": "our DFT code", "known_error": "In our tests of r²SCAN on nine mostly stiff crystals without moments, the gap's dE/d ln V was on average 1.0 eV from the measured one and its dE/dP 7 meV per GPa, though a soft crystal's error per GPa can be many times that; none of those tests used our PAW files with 4f in the core."}, "notes": ["With 4f held in the core, the band edges are those of the other electrons, and the real crystal may have a 4f level between them.", "The remaining notes are on the crystal's structure and ground state.", "Tb is calculated as trivalent, with its 4f electrons held in the core, so their moment and levels are left out. Its PAW file is pslibrary's, regenerated with an added f projector that was set by agreement with VASP.", "The gap in r²SCAN+rVV10 is usually too narrow, but the 4f levels that are left out, above all Pr's and Tb's, can really lie inside a wide gap, and make the real one narrower still."], "structure": {"cell": {"a": 4.037, "c": 21.801}, "sites": [["K", "3a", 0, 0, 0], ["Tb", "3b", 0, 0, 0.5], ["S", "6c", 0, 0, 0.2351]], "relaxed_in": "r²SCAN+rVV10", "starting_structure": "a measured one from the Crystallography Open Database"}, "values": {"gap_slope_with_pressure_meV_per_GPa": -45.1, "gap_slope_with_log_volume_eV": 2.22, "least_direct_gap_slope_with_log_volume_eV": 2.27, "hydrostatic_bulk_modulus_GPa": 49.3}, "ground_state": {"method": "r²SCAN+rVV10", "program": "our DFT code", "energy_above_hull_meV_per_atom": 0, "band_gap_eV": 2.6, "magnetic_order_without_4f_moments": "none"}, "notes_on_the_results": {"notes": ["With 2% less and more volume (steps of 0.02 in ln V), and the shape and atoms relaxed, the pressure changes by +1.04 and −0.93 GPa, which is a bulk modulus of 49.3 GPa. Each 1% of volume changes a by 0.29% and c by 0.42%.", "The r²SCAN+rVV10 gap changes by −45 meV when squeezed and by +44 meV when stretched, so dE/d ln V is 2.22 eV and dE/dP is −45.1 meV per GPa.", "The least direct gap changes by −46 meV when squeezed and by +45 meV when stretched, so its dE/d ln V is 2.27 eV and its dE/dP is −46.0 meV per GPa."]}, "run_times": {"this_property": ["Our DFT code, r²SCAN+rVV10 relaxation in a fixed cell, 5 runs (4 atoms, 400 k-points): from 8 s (1 step) to 13 s (3 steps) on 4 vCPUs (AMD EPYC), summing to 53 s.", "Our DFT code, r²SCAN+rVV10 single point with band energies, 3 runs (4 atoms, 108 k-points, bands at 39 k-points): 5 to 8 s each on 4 vCPUs (AMD EPYC), summing to 20 s.", "Together these used 4.9 vCPU-minutes."]}}